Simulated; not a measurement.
{"formula": "Bi3AuO6", "space_group": "P2/m", "property": "elastic stiffness", "method": {"name": "r²SCAN, from the stresses under strains of about 1% with the atoms relaxed, at 0 K", "program": "dft", "known_error": "In our tests of r²SCAN on semiconductors and insulators without moments, the bulk modulus was typically 6% from the measured one (167 crystals), and the shear modulus 4%, mostly too high (57)."}, "notes": ["The constants are the independent ones, in Voigt's notation, with x along a and y in the plane of a and b.", "The first three moduli are a polycrystal's, as Hill's means of Reuss's and Voigt's bounds, and they give the sound speeds and the Debye temperature. The hydrostatic bulk modulus is a single crystal's, in the limit of zero pressure. The minimum conductivity is Cahill's estimate of what vibrations alone would carry in the same solid fully disordered, at high temperature, and isn't the crystal's.", "An elastically stable crystal can still have unstable vibrations.", "The values leave out spin–orbit coupling.", "The remaining notes are on the crystal's structure and ground state.", "In our tests on compounds of Rh, Ir, Pd, Pt or Au with oxygen or a halogen, the gap in r²SCAN was typically 30 to 50% narrower than HSE06's, which may itself be too wide."], "caution": "Some of these results are doubtful; see the notes after them.", "values": {"bulk_modulus_GPa": 89.1, "shear_modulus_GPa": 30.9, "young_modulus_GPa": 83.2, "poisson_ratio": 0.34, "elastically_stable": true, "elastic_constants_GPa": {"C11": 112, "C12": 72.8, "C13": 59.4, "C22": 232, "C23": 55.7, "C33": 152, "C44": 20.2, "C55": 28.4, "C66": 27.4, "C15": -3.4, "C25": -2.2, "C35": -33.8, "C46": -0.2}, "density_g_per_cm3": 9.87, "hydrostatic_bulk_modulus_GPa": 81.3, "bulk_modulus_bounds_GPa": [81.3, 96.9], "shear_modulus_bounds_GPa": [26.2, 35.7], "universal_anisotropy_index": 2.0, "bulk_over_shear_modulus": 2.88, "young_moduli_along_x_y_z_GPa": [73.7, 181, 82.9], "linear_compressibilities_along_x_y_z_per_TPa": [5.27, 1.37, 5.68], "longitudinal_sound_speed_km_per_s": 3.63, "transverse_sound_speed_km_per_s": 1.77, "mean_sound_speed_km_per_s": 1.99, "debye_temperature_K": 238, "minimum_lattice_thermal_conductivity_W_per_m_K": 0.64}, "structure": {"cell": {"a": 3.981, "b": 5.66, "c": 6.98, "beta": 100.2}, "sites": [["Bi", "1a", 0, 0, 0], ["Bi", "2n", 0.3904, 0.5, 0.7389], ["Au", "1c", 0, 0, 0.5], ["O", "2j", 0.5, 0.2674, 0], ["O", "4o", 0.0679, 0.2424, 0.3016]], "relaxed_in": "r²SCAN", "starting_structure": "a calculated one, made by putting other elements into a structure from the Materials Project or the Crystallography Open Database and relaxing it with the learned potential PET-OMat"}, "ground_state": {"method": "r²SCAN", "program": "dft", "energy_above_hull_meV_per_atom": 24, "magnetic_order": "none"}, "notes_on_the_results": {"notes": ["The crystal is so anisotropic that its polycrystal's shear modulus, and what follows from that, is only a rough guide.", "The remaining notes are on the crystal's structure and ground state.", "The crystal's relaxation began in space group P-1 with 10 atoms in the primitive cell, and ended within 0.03 Å of the higher symmetry of space group P2/m."]}, "run_times": {"this_property": ["r²SCAN relaxation in a fixed cell for the elastic constants, 13 runs (10 atoms, 128 k-points): from 9 s (1 step) to 22 s (5 steps) on 16 vCPUs (AMD EPYC), summing to 3.3 min."]}}